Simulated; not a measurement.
{"formula": "Ta2GaC", "space_group": "P6_3/mmc", "property": "phonon spectrum", "method": {"name": "harmonic phonons by finite displacements in r²SCAN", "program": "The DFT code for the forces and phonopy 4.13 for the interpolation, with our own scripts for the force constants and sums", "known_error": "In our tests on crystals that r²SCAN makes metals without moments, the entropy at 298 K was typically 2% from the measured one and at worst 13% too low (13 crystals), the highest optical frequency at Γ, without any longitudinal shift, typically 4% and at worst 14% (14), and the zone's boundary wasn't tested."}, "notes": ["The force constants are from frozen waves at 8 distinct wavevectors, on a superlattice that is at least 12 Å across.", "The electrons are smeared by 0.15 eV, which weakens any anomaly that comes from the Fermi surface.", "The sums over the modes are given whether or not the crystal survives to each temperature, and leave out anharmonicity, thermal expansion and the electrons' part.", "The k-points can move a metal's low modes far: in our tests a denser mesh raised one by half in one metal, and made a large imaginary one real in another.", "An instability that the Fermi surface causes between the calculated wavevectors could be missed, as could a weak one to a uniform strain.", "The Debye temperature is that of a Debye spectrum with the same mean frequency, and can lie far from the usual one, which rests on the sound waves.", "The dispersion's lines are in the reciprocal axes of the conventional cell, and run from Γ up to the wave that doubles the primitive cell. A point with * is interpolated, which is least sure for the lowest branches, and can make a real mode imaginary.", "The values leave out spin–orbit coupling."], "structure": {"cell": {"a": 3.105, "c": 13.572}, "sites": [["Ta", "4f", "1/3", "2/3", 0.5909], ["Ga", "2c", "1/3", "2/3", 0.25], ["C", "2a", 0, 0, 0]], "relaxed_in": "r²SCAN", "starting_structure": "a calculated one from the Materials Project"}, "values": {"has_imaginary_modes": false, "highest_frequency_cm-1": 674, "optical_frequencies_at_gamma_cm-1": [63, 63, 95, 96, 96, 112, 112, 129, 129, 129, 129, 152, 193, 242, 244, 624, 625, 666, 666, 668, 668], "frequencies_at_zone_boundary_cm-1": {"A": [40, 40, 40, 40, 59, 59, 106, 106, 106, 106, 129, 129, 129, 129, 176, 176, 244, 244, 624, 624, 666, 666, 666, 666], "M": [96, 97, 108, 108, 132, 136, 142, 144, 147, 157, 166, 181, 184, 185, 200, 208, 231, 237, 614, 616, 657, 657, 670, 674], "L": [97, 97, 108, 108, 134, 134, 145, 145, 150, 150, 169, 169, 195, 195, 198, 198, 234, 234, 615, 615, 657, 657, 672, 672]}, "dispersion_cm-1": {"(ζ, 0, 0)": {"ζ = 0": [0, 0, 0, 63, 63, 95, 96, 96, 112, 112, 129, 129, 129, 129, 152, 193, 242, 245, 624, 625, 666, 666, 668, 668], "ζ = 1/8*": [42, 53, 68, 71, 77, 78, 96, 112, 123, 128, 129, 130, 131, 139, 166, 193, 241, 243, 623, 624, 659, 661, 664, 664], "ζ = 1/4": [71, 76, 97, 98, 103, 116, 117, 123, 134, 137, 138, 139, 155, 161, 186, 198, 236, 238, 618, 619, 652, 655, 662, 663], "ζ = 3/8*": [92, 92, 97, 120, 124, 129, 132, 139, 143, 146, 160, 161, 177, 182, 195, 207, 232, 235, 617, 618, 652, 653, 667, 669], "ζ = 1/2": [96, 97, 108, 108, 132, 136, 142, 144, 147, 157, 166, 181, 184, 185, 200, 208, 231, 237, 614, 616, 657, 657, 670, 674]}, "(ζ, ζ, 0)": {"ζ = 0": [0, 0, 0, 63, 63, 95, 96, 96, 112, 112, 129, 129, 129, 129, 152, 193, 242, 245, 624, 625, 666, 666, 668, 668], "ζ = 1/6*": [74, 89, 99, 107, 120, 122, 125, 126, 136, 142, 144, 151, 160, 164, 189, 199, 235, 236, 621, 623, 653, 655, 657, 658], "ζ = 1/4": [93, 106, 111, 116, 138, 142, 147, 148, 152, 162, 165, 171, 181, 182, 193, 201, 230, 233, 620, 623, 661, 661, 664, 664], "ζ = 1/3*": [103, 103, 115, 118, 144, 144, 157, 157, 167, 170, 172, 172, 189, 189, 193, 197, 230, 230, 622, 626, 666, 666, 666, 666], "ζ = 1/2": [96, 97, 108, 108, 132, 136, 142, 144, 147, 157, 166, 181, 184, 185, 200, 208, 231, 237, 614, 616, 657, 657, 670, 674]}, "(0, 0, ζ)": {"ζ = 0": [0, 0, 0, 63, 63, 95, 96, 96, 112, 112, 129, 129, 129, 129, 152, 193, 242, 245, 624, 625, 666, 666, 668, 668], "ζ = 1/8*": [11, 11, 15, 61, 61, 92, 97, 97, 111, 111, 129, 129, 129, 129, 155, 192, 242, 245, 624, 625, 666, 666, 667, 667], "ζ = 1/4*": [21, 21, 31, 56, 56, 84, 100, 100, 110, 110, 129, 129, 129, 129, 161, 188, 243, 245, 624, 625, 666, 666, 667, 667], "ζ = 3/8*": [31, 31, 45, 49, 49, 72, 103, 103, 108, 108, 129, 129, 129, 129, 168, 182, 244, 244, 624, 625, 666, 666, 667, 667], "ζ = 1/2": [40, 40, 40, 40, 59, 59, 106, 106, 106, 106, 129, 129, 129, 129, 176, 176, 244, 244, 624, 624, 666, 666, 666, 666]}}, "density_of_states": {"bin_width_cm-1": 40, "percent_of_modes": [0, 3, 18, 26, 17, 10, 1, 0, 0, 0, 0, 0, 0, 0, 0, 8, 17]}, "mean_frequency_cm-1": 274, "mean_frequency_by_element_cm-1": {"Ta": 153, "Ga": 153, "C": 637}, "debye_temperature_of_the_mean_frequency_K": 525, "widest_gap_cm-1": 369, "branch_groups": [{"branches": 16, "range_cm-1": [0, 208], "kinetic_energy_percent": {"Ta": 72, "Ga": 28}}, {"branches": 2, "range_cm-1": [229, 245], "kinetic_energy_percent": {"Ga": 79, "Ta": 21}}, {"branches": 2, "range_cm-1": [614, 626], "kinetic_energy_percent": {"C": 97}}, {"branches": 4, "range_cm-1": [650, 674], "kinetic_energy_percent": {"C": 98}}], "zero_point_energy_meV_per_atom": 50.9, "vibrational_free_energy_meV_per_atom": {"50 K": 51, "100 K": 48, "200 K": 33, "298 K": 9, "600 K": -104, "1000 K": -310}, "vibrational_entropy_J_per_K_mol_atoms": {"50 K": 2.3, "100 K": 8.8, "200 K": 19.6, "298 K": 27.4, "600 K": 43.1, "1000 K": 55.4}, "isochoric_heat_capacity_J_per_K_mol_atoms": {"50 K": 5.7, "100 K": 12.9, "200 K": 18.2, "298 K": 20.8, "600 K": 23.6, "1000 K": 24.4}, "isochoric_specific_heat_at_298_K_J_per_g_K": 0.187, "mean_on_site_force_constant_N_per_m": {"Ta": 290, "Ga": 110, "C": 291}, "rms_displacement_along_one_axis_at_298_K_Å": {"Ta": 0.052, "Ga": 0.084, "C": 0.061}, "rms_displacement_along_one_axis_at_0_K_Å": {"Ta": 0.026, "Ga": 0.043, "C": 0.049}, "rms_displacement_by_axis_at_298_K_Å": {"Ta": {"c": 0.052, "perpendicular to c": 0.052}, "Ga": {"c": 0.056, "perpendicular to c": 0.095}, "C": {"c": 0.065, "perpendicular to c": 0.059}}}, "ground_state": {"method": "r²SCAN", "program": "dft", "energy_above_hull_meV_per_atom": 0, "magnetic_order": "none"}, "notes_on_the_results": {"notes": ["The zone's boundary is listed only where a wave doubles the cell. The softest mode there has 85% of its kinetic energy on Ta and 13% on Ga, and moves the atoms mostly perpendicular to c."]}, "run_times": {"this_property": ["r²SCAN single point (8 atoms, 1,024 k-points): 14 s on 4 vCPUs (Intel Xeon).", "r²SCAN single point, 32 runs: from 27 s (8 atoms, 1,024 k-points) to 3.5 min (32 atoms, 256 k-points) on 16 vCPUs, summing to 51 min.", "phonopy, phonon spectrum and thermal properties from given force constants (8 atoms): 1 s on 4 vCPUs (Intel Xeon).", "phonopy, phonon density of states from given force constants (8 atoms): 2 s on 4 vCPUs (Intel Xeon).", "phonopy, phonon dispersion from given force constants (8 atoms): 1 s on 4 vCPUs (Intel Xeon).", "Together these used 14 vCPU-hours."]}}